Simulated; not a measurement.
{"formula": "AgFeV2O7", "space_group": "P-1", "property": "Bader charges", "method": {"name": "r²SCAN+U (U = 2.5 eV on Fe and 1 eV on V), with Bader's analysis of the density", "program": "our DFT code", "known_error": "In our tests on over 100 crystals, our DFT code's and VASP's mean charges of an element differed by 0.01 e in the median, and by about 0.3 e at most, in perchlorates, where our DFT code's match a calculation with all the electrons."}, "notes": ["Sites are numbered by element in the order of the structure's list, and are given only where an element's atoms differ by 0.05 e or more.", "A Bader charge is not an oxidation state: in a salt it's usually smaller, and in an alloy it also counts how the atoms share the space.", "Our own script averages the atoms' charges, and gives any maximum of the density on a bond between two like atoms of a non-metal or metalloid to those atoms.", "The remaining notes are on the crystal's structure and ground state.", "In our tests on oxides, the gap in r²SCAN with a U missed measured ones by 0.5 eV on average, and was about as often too wide as too narrow.", "r²SCAN+U can choose the wrong magnetic order, or give one to a crystal that really has none."], "structure": {"cell": {"a": 5.618, "b": 7.456, "c": 7.65, "alpha": 64.89, "beta": 89.56, "gamma": 78.85}, "sites": [["Ag", "2i", 0.1682, 0.3363, 0.4601], ["Fe", "2i", 0.1756, 0.3182, 0.9756], ["V", "2i", 0.2975, 0.7817, 0.2467], ["V", "2i", 0.3052, 0.7766, 0.7127], ["O", "2i", 0.0801, 0.6543, 0.2269], ["O", "2i", 0.1018, 0.6349, 0.8605], ["O", "2i", 0.2089, 0.0156, 0.6608], ["O", "2i", 0.2238, 0.0241, 0.0901], ["O", "2i", 0.321, 0.7514, 0.4895], ["O", "2i", 0.4114, 0.3014, 0.1749], ["O", "2i", 0.4287, 0.3289, 0.7939]], "relaxed_in": "r²SCAN+U (U = 2.5 eV on Fe and 1 eV on V)", "starting_structure": "a measured one from the Crystallography Open Database"}, "values": {"mean_charges_e": {"Ag": 0.74, "Fe": 2.02, "V": 2.3, "O": -1.05}, "charges_of_unlike_sites_e": {"O1": -1.08, "O2": -1.16, "O3": -0.92, "O4": -1.0, "O5": -1.11, "O6": -1.04, "O7": -1.05}, "mean_basin_volumes_Å3": {"Ag": 18.0, "Fe": 7.6, "V": 7.5, "O": 14.5}}, "ground_state": {"method": "r²SCAN+U", "program": "our DFT code", "energy_above_hull_meV_per_atom": 0, "magnetic_order": "antiferromagnetic"}, "run_times": {"this_property": ["Our DFT code, r²SCAN+U single point with Bader charges (44 atoms, 70 k-points, spin-polarised): 89 s on 16 vCPUs (AMD EPYC)."]}}